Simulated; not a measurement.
{"formula": "BaMnGe2Cl8", "space_group": "P-1", "property": "effective masses", "method": {"name": "r²SCAN+U+rVV10 without spin–orbit coupling or phonons, as the bare bands' conductivity masses, averaged over each edge's carriers at 300 K", "program": "The DFT code and BoltzTraP2 26.3.1"}, "notes": ["A carrier's mass is the harmonic mean over directions.", "The distance to the next band is the least at one k-point, among the states within 0.1 eV of the edge.", "A density-of-states mass is that of one band with both spins which would hold as many carriers.", "The moments are held in their order, which a real crystal may have lost at 300 K. Another order, even of nearly the same energy, can halve or double a heavy mass.", "These masses can depend strongly on the U, and with the same U two codes differed by a quarter in one of our tests. Real carriers in such a crystal may hop as small polarons, which are left out.", "Coordinates of k are in the reciprocal axes of the conventional cell.", "The remaining notes are on the crystal's structure and ground state.", "In our tests on five chlorides and bromides, the gap in r²SCAN with a U was up to 1.5 eV too narrow.", "r²SCAN+U+rVV10 can choose the wrong magnetic order, or give one to a crystal that really has none."], "caution": "Some of these results are doubtful; see the notes after them.", "structure": {"cell": {"a": 5.705, "b": 7.313, "c": 8.251, "alpha": 81.71, "beta": 84.59, "gamma": 72.38}, "sites": [["Ba", "1a", 0, 0, 0], ["Mn", "1b", 0, 0, 0.5], ["Ge", "2i", 0.4012, 0.3475, 0.6736], ["Cl", "2i", 0.0023, 0.2903, 0.6682], ["Cl", "2i", 0.2078, 0.7518, 0.7165], ["Cl", "2i", 0.3743, 0.9975, 0.3184], ["Cl", "2i", 0.3875, 0.2935, 0.9567]], "relaxed_in": "r²SCAN+U+rVV10 (U = 1.7 eV on Mn)", "starting_structure": "a calculated one from the Alexandria database"}, "values": {"electron_mass_mₑ": 0.86, "electron_masses_by_direction_mₑ": {"at 6° from a": 0.34, "at 6° from the normal to the ac plane": 2.3, "at 5° from c": 9.9}, "electron_mass_within_layers_mₑ": 0.66, "electron_density_of_states_mass_mₑ": 1.1, "effective_density_of_conduction_states_at_300_K_per_cm3": 2.9e+19, "conduction_bottom_at": "zone-boundary point k = (0.5, 0, 0)", "distance_to_the_next_conduction_band_of_its_spin_eV": 0.15, "distance_to_the_conduction_bottom_of_the_other_spin_eV": 0.08, "hole_mass_mₑ": 7.2, "hole_masses_by_direction_mₑ": {"at 19° from [110]": 5.2, "at 4° from [1−10]": 5.7, "along c": 20}, "hole_mass_within_layers_mₑ": 8.4, "hole_density_of_states_mass_mₑ": 5.5, "effective_density_of_valence_states_at_300_K_per_cm3": 3.2e+20, "valence_top_at": "near k = (0.35, 0.16, 0.41)", "distance_to_the_next_valence_band_of_its_spin_eV": 0.11, "distance_to_the_valence_top_of_the_other_spin_eV": 0.19}, "ground_state": {"method": "r²SCAN+U+rVV10", "program": "dft", "energy_above_hull_meV_per_atom": 58, "magnetic_order": "ferromagnetic", "kind_of_order_is_decided_in_this_method": false}, "notes_on_the_results": {"notes": ["The remaining notes are on the crystal's structure and ground state.", "The magnetic order is undecided, since the lowest states are too close to rank with confidence.", "The gap depends on the order: in r²SCAN+U+rVV10 and on the same k-points, another state, with opposed spins and no net moment, has a gap that is 0.05 eV wider."], "on_the_method": {"known_error": "We have no test on magnets or on bands as narrow as its holes', whose masses depend strongly on the functional and the U, and whose real carriers often hop as small polarons."}}, "run_times": {"this_property": ["r²SCAN+U+rVV10 single point with band energies, 6 runs (12 atoms, 144 k-points, spin-polarised): from 15 s (bands at 1 k-point) to 55 s (bands at 289 k-points) on 16 vCPUs (Intel Xeon), summing to 4.2 min.", "BoltzTraP2, band interpolation and Boltzmann transport (12 atoms, 7 bands, 601 irreducible k-points): 11 s on 4 vCPUs (Intel Xeon).", "Together these used 68 vCPU-minutes."]}}